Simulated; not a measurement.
{"subject": "Diffusion of Pd along the Σ9 (221)[1-10] symmetric tilt boundary of Cu (fcc)", "series": ["Solutes and the host's own atoms diffusing along the Σ9 (221)[1-10] symmetric tilt boundary of Cu (fcc), in which the moving element changes", "Diffusion of Pd along grain boundaries of Cu (fcc), in which the boundary changes", "Diffusion of Pd along the Σ9 (221)[1-10] symmetric tilt boundary of metals, in which the host changes"], "method": "Plane-wave PAW r²SCAN, at a cutoff of 450 eV, with no spin–orbit coupling, zero-point energy, tunnelling or entropy. The periodic cell has 160 sites and one defect, 9.1 Å from its images. Its size is fixed, as are the atoms at its second boundary, 12.2 Å away. The perfect crystal's cell has 108 sites, and meshes that are about as dense. A learned potential proposed the defect's forms and the hops between them, some of several atoms at once, within about 4.5 Å of the boundary. An optimiser of ours then relaxed on r²SCAN's forces the forms that might be lowest, and the forms and saddles of the lowest routes, aiming at 0.03 eV/Å, on 5 k-points and with a Gaussian smearing of 0.25 eV. Those runs had no spin. It passed by those of the host's hops that the potential, corrected by the case's DFT results, put about 0.3 eV or more under their route's top. Hops in which atoms pass from site to site in a ring round the cell were left out. Each relaxed hop was traced from end to end, in steps that move no atom by more than about 1 Å, so a short one may have no points but its ends and its top. No frequencies were calculated. Each energy is a single point on 31 k-points, with a search for lower electronic states, extrapolated from a smearing of 0.15 eV. There the program solves a few k-points and interpolates to the rest, and the search's trials take a coarser mesh. The other methods are such single points on r²SCAN's deciding structures, on 31 k-points, scaled to their own volume of Cu: PBEsol (360 eV, lengths × 0.9964) and RPBE (360 eV, lengths × 1.0269). Lengths, charges and moments are r²SCAN's. A route is a chain of hops that carries Pd on without end, at least partly along the named direction, and its migration barrier is its highest point over that defect's lowest form. A guest and its vacancy or extra atom travel together, within about half the cell's width, so routes on which they part are left out. Each activation energy counts from the lowest state in its own cell, so where the boundary binds the mover it can have a higher one than the crystal and still carry more. An activation energy adds the cost of forming that defect from the lowest state of Pd in the same cell, with the host's atoms taken from or given to the perfect crystal.", "known_errors": "In random cases without a gap, a second search, twice as hard and on another potential, changed the easiest direction's value by 0.03 eV on average (2% of the mean value), and by over 0.1 eV in 4 of 32, and the other direction's by 0.02 eV on average (1% of the mean value), and by over 0.1 eV in 3 of 32. In tests, mostly of metals' grain boundaries, a new search in a cell of about twice the area changed the easiest direction's value by 0.15 eV on average (8% of the mean value), and by over 0.1 eV in 7 of 12, and the other direction's by 0.13 eV on average (6% of the mean value), and by over 0.1 eV in 3 of 11. One ordered boundary or interface at 0 K isn't a real one, which is more disordered and has many routes.", "lab_check": "This sort missed its lab check, of activation energies in metals. Differences between guests in one metal were off by 0.41 eV, or 148% of their measured size. Differences between metals' self-diffusion were off by 0.50 eV, or 54% of their measured size. Most guests' measurements are of the triple product, which includes segregation, and were compared with the route's top over the guest in the perfect crystal. The median of three of our higher-energy boundaries stood for a polycrystal. Each was taken in its easiest direction, though a real polycrystal needs the harder ones too.", "clean_boundary": {"method": "r²SCAN", "crystal": "fcc", "sigma": 9, "disorientation_deg": 38.94, "energy_J_m2": 0.876, "excess_volume_A": 0.25, "work_of_separation_J_m2": 2.66, "roomiest_hole_radius_A": 1.96, "roomiest_hole_radius_in_the_bulk_A": 1.79, "repeat_in_coincidence_cells": 1, "found_by": "A search of 1,177 trials on interatomic potentials, ranked by the learned PET-MAD, varied the grains' slide, the boundary's number of atoms and its repeat, at the crystal's composition. r²SCAN relaxed the lowest candidates, and this is the lowest of those that ended soundly, or the simplest that ties with it."}, "doubts": ["Some of these results are doubtful; see the notes after them."], "in_the_perfect_crystal": [{"defect": "Pd on a site", "searched": {"PET-MAD": {"starts": 5, "forms": 1}, "r²SCAN": {"forms": 1}}, "forms": [{"form": "A", "Pd": {"neighbours_A": {"Cu": [2.57, 2.57, 2.57, 2.57, 2.57, 2.57, 2.57, 2.57, 2.57, 2.57, 2.57, 2.58]}, "next_atom_beyond_those_A": 3.57, "Voronoi_volume_A3": 12.0, "from_the_nearest_Cu_site_A": 0.0, "Bader_charge_e": -0.41}, "over_the_lowest_form_eV": {"r²SCAN": 0.0}}], "lowest_form_over_the_lowest_state_of_Pd_here_eV": {"r²SCAN": 0.0, "PBEsol": 0.0, "RPBE": 0.0}}, {"defect": "Pd in place of Cu, with one Cu vacancy", "searched": {"PET-MAD": {"starts": 20, "forms": 6, "paths": 8}, "r²SCAN": {"forms": 6, "paths": 2}}, "forms": [{"form": "A", "Pd": {"neighbours_A": {"Cu": [2.53, 2.53, 2.54, 2.54, 2.56, 2.57, 2.6, 2.6, 2.6, 2.6, 2.62]}, "next_atom_beyond_those_A": 3.48, "Voronoi_volume_A3": 13.0, "from_the_nearest_Cu_site_A": 0.09, "Bader_charge_e": -0.39}, "emptiest_Cu_site_before_it_was_emptied": {"neighbours_A": {"Cu": [2.53, 2.53, 2.53, 2.53, 2.53, 2.53, 2.53, 2.53, 2.53, 2.53, 2.53, 2.53]}, "next_atom_beyond_those_A": 3.58, "Voronoi_volume_A3": 11.4}, "nearest_atom_to_that_site_now_A": 2.44, "Pd_to_that_A": 2.44, "over_the_lowest_form_eV": {"r²SCAN": 0.0}}, {"form": "B", "Pd": {"neighbours_A": {"Cu": [2.57, 2.57, 2.57, 2.57, 2.57, 2.57, 2.57, 2.58, 2.58, 2.58, 2.58, 2.58]}, "next_atom_beyond_those_A": 3.57, "Voronoi_volume_A3": 12.1, "from_the_nearest_Cu_site_A": 0.01, "Bader_charge_e": -0.41}, "emptiest_Cu_site_before_it_was_emptied": {"neighbours_A": {"Cu": [2.53, 2.53, 2.53, 2.53, 2.53, 2.53, 2.53, 2.53, 2.53, 2.53, 2.53, 2.53]}, "next_atom_beyond_those_A": 3.58, "Voronoi_volume_A3": 11.4}, "nearest_atom_to_that_site_now_A": 2.48, "Pd_to_that_A": 6.68, "over_the_lowest_form_eV": {"r²SCAN": 0.02}}, {"form": "C", "Pd": {"neighbours_A": {"Cu": [2.56, 2.56, 2.56, 2.56, 2.57, 2.57, 2.57, 2.57, 2.57, 2.57, 2.57, 2.57]}, "next_atom_beyond_those_A": 3.57, "Voronoi_volume_A3": 12.0, "from_the_nearest_Cu_site_A": 0.01, "Bader_charge_e": -0.43}, "emptiest_Cu_site_before_it_was_emptied": {"neighbours_A": {"Cu": [2.53, 2.53, 2.53, 2.53, 2.53, 2.53, 2.53, 2.53, 2.53, 2.53, 2.53, 2.53]}, "next_atom_beyond_those_A": 3.58, "Voronoi_volume_A3": 11.4}, "nearest_atom_to_that_site_now_A": 2.5, "Pd_to_that_A": 3.57, "over_the_lowest_form_eV": {"r²SCAN": 0.04}}], "lowest_form_over_the_lowest_state_of_Pd_here_eV": {"r²SCAN": 1.12, "PBEsol": 1.23, "RPBE": 0.98}, "main_hops": [{"hop": 1, "between_forms": ["A", "A"], "atoms_that_move_A": [["Pd", 2.36]], "Pd_at_the_top": {"neighbours_A": {"Cu": [2.42, 2.42, 2.42, 2.42, 2.74, 2.74, 2.74, 2.74]}, "next_atom_beyond_those_A": 3.29, "Voronoi_volume_A3": 15.0, "Bader_charge_e": -0.29}, "top_over_its_two_ends_eV": {"r²SCAN": [0.95, 0.95]}, "top_over_the_lowest_form_eV": {"r²SCAN": 0.95}}], "lowest_route_in_any_direction": {"hops_in_a_repeat": 5, "repeat_A": 2.53, "highest_hop": 1, "migration_barrier_eV": {"r²SCAN": 0.95, "PBEsol": 0.98, "RPBE": 0.84}}}, {"defect": "Pd as an interstitial, or on a site beside an interstitial Cu atom", "not_calculated": "The learned potential put this defect's forms, and any routes that it found, over 1 eV above another's."}], "at_the_boundary": [{"defect": "Pd on a site", "searched": {"PET-MAD": {"starts": 23, "forms": 7}, "r²SCAN": {"forms": 5}}, "forms": [{"form": "A", "Pd": {"height_A": 1.5, "neighbours_A": {"Cu": [2.53, 2.53, 2.54, 2.54, 2.57, 2.57, 2.63, 2.64, 2.65, 2.65, 2.65, 2.94]}, "next_atom_beyond_those_A": 3.39, "Voronoi_volume_A3": 12.9, "from_the_nearest_Cu_site_A": 0.11, "Bader_charge_e": -0.4}, "over_the_lowest_form_eV": {"r²SCAN": 0.0}}, {"form": "B", "Pd": {"height_A": 0.87, "neighbours_A": {"Cu": [2.42, 2.52, 2.52, 2.58, 2.58, 2.64, 2.64, 2.65, 2.65, 2.66, 2.88]}, "next_atom_beyond_those_A": 3.34, "Voronoi_volume_A3": 13.3, "from_the_nearest_Cu_site_A": 0.18, "Bader_charge_e": -0.34}, "over_the_lowest_form_eV": {"r²SCAN": 0.03}}, {"form": "C", "Pd": {"height_A": 2.14, "neighbours_A": {"Cu": [2.52, 2.52, 2.53, 2.53, 2.56, 2.56, 2.58, 2.59, 2.61, 2.61, 2.62]}, "next_atom_beyond_those_A": 3.45, "Voronoi_volume_A3": 12.7, "from_the_nearest_Cu_site_A": 0.07, "Bader_charge_e": -0.4}, "over_the_lowest_form_eV": {"r²SCAN": 0.08}}], "lowest_form_over_the_lowest_state_of_Pd_here_eV": {"r²SCAN": 0.0, "PBEsol": 0.0, "RPBE": 0.0}}, {"defect": "Pd in place of Cu, with one Cu vacancy", "searched": {"PET-MAD": {"starts": 178, "forms": 143, "paths": 112}, "r²SCAN": {"forms": 8, "paths": 9, "further_tops_looked_at": 4}}, "forms": [{"form": "A", "Pd": {"height_A": 0.18, "neighbours_A": {"Cu": [2.61, 2.61, 2.66, 2.67, 2.67, 2.67, 2.7, 2.71, 2.77, 2.89, 2.9, 3.11]}, "next_atom_beyond_those_A": 3.34, "Voronoi_volume_A3": 15.2, "from_the_nearest_Cu_site_A": 0.96, "Bader_charge_e": -0.27}, "emptiest_Cu_site_before_it_was_emptied": {"height_A": 0.54, "neighbours_A": {"Cu": [2.36, 2.45, 2.46, 2.46, 2.47, 2.47, 2.49, 2.49, 2.53, 2.53]}, "next_atom_beyond_those_A": 3.46, "Voronoi_volume_A3": 11.7}, "nearest_atom_to_that_site_now_A": 1.51, "Pd_to_that_A": 1.51, "over_the_lowest_form_eV": {"r²SCAN": 0.0}}, {"form": "B", "Pd": {"height_A": 0.71, "neighbours_A": {"Cu": [2.46, 2.5, 2.51, 2.6, 2.66, 2.66, 2.69, 2.73, 2.81, 2.81]}, "next_atom_beyond_those_A": 3.1, "Voronoi_volume_A3": 14.3, "from_the_nearest_Cu_site_A": 0.42, "Bader_charge_e": -0.31}, "emptiest_Cu_site_before_it_was_emptied": {"height_A": 0.54, "neighbours_A": {"Cu": [2.36, 2.45, 2.46, 2.46, 2.47, 2.47, 2.49, 2.49, 2.53, 2.53]}, "next_atom_beyond_those_A": 3.46, "Voronoi_volume_A3": 11.7}, "nearest_atom_to_that_site_now_A": 1.51, "Pd_to_that_A": 2.17, "host_atoms_well_off_their_sites": 1, "over_the_lowest_form_eV": {"r²SCAN": 0.22}}, {"form": "C", "Pd": {"height_A": 0.92, "neighbours_A": {"Cu": [2.41, 2.47, 2.54, 2.58, 2.6, 2.62, 2.62, 2.65, 2.65, 2.69, 2.95]}, "next_atom_beyond_those_A": 3.28, "Voronoi_volume_A3": 13.2, "from_the_nearest_Cu_site_A": 0.16, "Bader_charge_e": -0.37}, "emptiest_Cu_site_before_it_was_emptied": {"height_A": 0.54, "neighbours_A": {"Cu": [2.36, 2.45, 2.46, 2.46, 2.47, 2.47, 2.49, 2.49, 2.53, 2.53]}, "next_atom_beyond_those_A": 3.46, "Voronoi_volume_A3": 11.7}, "nearest_atom_to_that_site_now_A": 1.56, "Pd_to_that_A": 3.34, "host_atoms_well_off_their_sites": 1, "over_the_lowest_form_eV": {"r²SCAN": 0.4}}, {"form": "D", "Pd": {"height_A": 0.51, "neighbours_A": {"Cu": [2.48, 2.51, 2.51, 2.53, 2.53, 2.53, 2.55, 2.55, 2.59, 2.6]}, "next_atom_beyond_those_A": 3.4, "Voronoi_volume_A3": 12.8, "from_the_nearest_Cu_site_A": 0.07, "Bader_charge_e": -0.43}, "emptiest_Cu_site_before_it_was_emptied": {"height_A": 0.54, "neighbours_A": {"Cu": [2.36, 2.45, 2.46, 2.46, 2.47, 2.47, 2.49, 2.49, 2.53, 2.53]}, "next_atom_beyond_those_A": 3.46, "Voronoi_volume_A3": 11.7}, "nearest_atom_to_that_site_now_A": 1.49, "Pd_to_that_A": 4.19, "host_atoms_well_off_their_sites": 1, "over_the_lowest_form_eV": {"r²SCAN": 0.51}}, {"form": "E", "Pd": {"height_A": 0.54, "neighbours_A": {"Cu": [2.42, 2.47, 2.49, 2.51, 2.52, 2.54, 2.56, 2.58, 2.62, 2.85]}, "next_atom_beyond_those_A": 3.4, "Voronoi_volume_A3": 12.9, "from_the_nearest_Cu_site_A": 0.09, "Bader_charge_e": -0.44}, "emptiest_Cu_site_before_it_was_emptied": {"height_A": 0.54, "neighbours_A": {"Cu": [2.36, 2.45, 2.46, 2.46, 2.47, 2.47, 2.49, 2.49, 2.53, 2.53]}, "next_atom_beyond_those_A": 3.46, "Voronoi_volume_A3": 11.7}, "nearest_atom_to_that_site_now_A": 1.5, "Pd_to_that_A": 2.46, "host_atoms_well_off_their_sites": 1, "over_the_lowest_form_eV": {"r²SCAN": 0.54}}, {"form": "F", "Pd": {"height_A": 0.54, "neighbours_A": {"Cu": [2.41, 2.5, 2.51, 2.52, 2.52, 2.55, 2.55, 2.56, 2.57, 2.59]}, "next_atom_beyond_those_A": 3.38, "Voronoi_volume_A3": 12.6, "from_the_nearest_Cu_site_A": 0.09, "Bader_charge_e": -0.46}, "emptiest_Cu_site_before_it_was_emptied": {"height_A": 1.05, "neighbours_A": {"Cu": [2.36, 2.46, 2.46, 2.5, 2.53, 2.53, 2.53, 2.53, 2.56, 2.56]}, "next_atom_beyond_those_A": 3.07, "Voronoi_volume_A3": 12.4}, "nearest_atom_to_that_site_now_A": 2.06, "Pd_to_that_A": 3.45, "over_the_lowest_form_eV": {"r²SCAN": 0.64}}], "lowest_form_over_the_lowest_state_of_Pd_here_eV": {"r²SCAN": 0.34, "PBEsol": 0.36, "RPBE": 0.31}, "main_hops": [{"hop": 1, "between_forms": ["B", "E"], "atoms_that_move_A": [["Cu", 2.59], ["Pd", 2.19], ["Cu", 1.12], ["Cu", 1.07]], "Pd_at_the_top": {"height_A": 0.48, "neighbours_A": {"Cu": [2.46, 2.49, 2.5, 2.51, 2.52, 2.54, 2.57, 2.58, 2.61]}, "next_atom_beyond_those_A": 3.03, "Voronoi_volume_A3": 13.3, "Bader_charge_e": -0.41}, "top_over_its_two_ends_eV": {"r²SCAN": [0.51, 0.2]}, "top_over_the_lowest_form_eV": {"r²SCAN": 0.74}}, {"hop": 2, "between_forms": ["C", "C"], "atoms_that_move_A": [["Pd", 2.34], ["Cu", 1.69], ["Cu", 1.69]], "Pd_at_the_top": {"height_A": 0.55, "neighbours_A": {"Cu": [2.44, 2.49, 2.5, 2.53, 2.63, 2.78, 2.87, 2.88, 2.91, 2.96, 3.13, 3.16]}, "next_atom_beyond_those_A": 3.56, "Voronoi_volume_A3": 15.3, "Bader_charge_e": -0.29}, "top_over_its_two_ends_eV": {"r²SCAN": [0.38, 0.38]}, "top_over_the_lowest_form_eV": {"r²SCAN": 0.78}}, {"hop": 3, "between_forms": ["D", "F"], "atoms_that_move_A": [["Cu", 2.22], ["Cu", 0.92]], "Cu_at_the_top": {"height_A": 0.37, "neighbours_A": {"Cu": [2.34, 2.41, 2.43, 2.49, 2.52, 2.56, 2.76, 2.88, 2.93, 2.94]}, "next_atom_beyond_those_A": 3.16, "Voronoi_volume_A3": 13.9, "Bader_charge_e": 0.06}, "top_over_its_two_ends_eV": {"r²SCAN": [0.28, 0.15]}, "top_over_the_lowest_form_eV": {"r²SCAN": 0.79}}], "lowest_route_along_[1-10]": {"hops_in_a_repeat": 5, "repeat_A": {"[1-10]": 2.53, "[11-4]": 0.0}, "highest_hop": 2, "migration_barrier_eV": {"r²SCAN": 0.78, "PBEsol": 0.81, "RPBE": 0.63}}, "lowest_route_along_[11-4]": {"hops_in_a_repeat": 20, "repeat_A": {"[1-10]": 2.53, "[11-4]": 7.59}, "highest_hop": 3, "migration_barrier_eV": {"r²SCAN": 0.79, "PBEsol": 0.81, "RPBE": 0.63}}}, {"defect": "Pd as an interstitial, or on a site beside an interstitial Cu atom", "searched": {"PET-MAD": {"starts": 155, "forms": 33, "paths": 451}, "r²SCAN": {"forms": 17, "paths": 8, "further_tops_looked_at": 12}}, "forms": [{"form": "A", "Pd": {"height_A": 1.53, "neighbours_A": {"Cu": [2.53, 2.54, 2.56, 2.57, 2.58, 2.59, 2.6, 2.63, 2.66, 2.69, 2.7, 2.97]}, "next_atom_beyond_those_A": 3.19, "Voronoi_volume_A3": 13.1, "from_the_nearest_Cu_site_A": 0.11, "Bader_charge_e": -0.36}, "Cu_atom_farthest_off_a_site": {"height_A": 0.42, "neighbours_A": {"Cu": [2.24, 2.26, 2.29, 2.3, 2.33, 2.35, 2.39, 2.41]}, "next_atom_beyond_those_A": 3.04, "Voronoi_volume_A3": 10.6, "from_the_nearest_Cu_site_A": 1.86}, "Pd_to_that_A": 3.19, "host_atoms_well_off_their_sites": 1, "over_the_lowest_form_eV": {"r²SCAN": 0.0}}, {"form": "B", "Pd": {"height_A": 0.74, "neighbours_A": {"Cu": [2.46, 2.51, 2.53, 2.57, 2.58, 2.61, 2.64, 2.71, 2.77, 2.78, 2.85]}, "next_atom_beyond_those_A": 3.18, "Voronoi_volume_A3": 13.6, "from_the_nearest_Cu_site_A": 0.32, "Bader_charge_e": -0.32}, "Cu_atom_farthest_off_a_site": {"height_A": 0.42, "neighbours_A": {"Cu": [2.24, 2.26, 2.28, 2.3, 2.33, 2.34, 2.44, 2.45, 2.68, 2.84]}, "next_atom_beyond_those_A": 3.24, "Voronoi_volume_A3": 10.5, "from_the_nearest_Cu_site_A": 1.73}, "Pd_to_that_A": 4.21, "host_atoms_well_off_their_sites": 1, "over_the_lowest_form_eV": {"r²SCAN": 0.03}}, {"form": "C", "Pd": {"height_A": 2.11, "neighbours_A": {"Cu": [2.55, 2.55, 2.55, 2.57, 2.6, 2.61, 2.61, 2.62, 2.63, 2.64, 2.66, 2.75]}, "next_atom_beyond_those_A": 3.49, "Voronoi_volume_A3": 13.0, "from_the_nearest_Cu_site_A": 0.13, "Bader_charge_e": -0.37}, "Cu_atom_farthest_off_a_site": {"height_A": 0.5, "neighbours_A": {"Cu": [2.23, 2.24, 2.31, 2.32, 2.34, 2.35, 2.43, 2.43]}, "next_atom_beyond_those_A": 2.75, "Voronoi_volume_A3": 10.6, "from_the_nearest_Cu_site_A": 1.83}, "Pd_to_that_A": 2.75, "host_atoms_well_off_their_sites": 1, "over_the_lowest_form_eV": {"r²SCAN": 0.04}}, {"form": "D", "Pd": {"height_A": 0.89, "neighbours_A": {"Cu": [2.41, 2.51, 2.52, 2.53, 2.54, 2.64, 2.65, 2.65, 2.69, 2.72, 2.92]}, "next_atom_beyond_those_A": 3.33, "Voronoi_volume_A3": 13.4, "from_the_nearest_Cu_site_A": 0.17, "Bader_charge_e": -0.34}, "Cu_atom_farthest_off_a_site": {"height_A": 0.49, "neighbours_A": {"Cu": [2.21, 2.25, 2.29, 2.31, 2.32, 2.35, 2.37, 2.39]}, "next_atom_beyond_those_A": 2.96, "Voronoi_volume_A3": 10.6, "from_the_nearest_Cu_site_A": 1.84}, "Pd_to_that_A": 3.98, "host_atoms_well_off_their_sites": 1, "over_the_lowest_form_eV": {"r²SCAN": 0.12}}, {"form": "E", "Pd": {"height_A": 0.58, "neighbours_A": {"Cu": [2.4, 2.41, 2.46, 2.47, 2.57, 2.58, 2.61, 2.69, 2.71, 2.82, 2.83]}, "next_atom_beyond_those_A": 3.19, "Voronoi_volume_A3": 12.9, "from_the_nearest_Cu_site_A": 0.24, "Bader_charge_e": -0.38}, "Cu_atom_farthest_off_a_site": {"height_A": 0.49, "neighbours_A": {"Cu": [2.21, 2.27, 2.28, 2.35, 2.35, 2.38, 2.38], "Pd": [2.4]}, "next_atom_beyond_those_A": 3.08, "Voronoi_volume_A3": 10.7, "from_the_nearest_Cu_site_A": 1.82}, "Pd_to_that_A": 2.4, "host_atoms_well_off_their_sites": 1, "over_the_lowest_form_eV": {"r²SCAN": 0.21}}, {"form": "F", "Pd": {"height_A": 1.08, "neighbours_A": {"Cu": [2.47, 2.47, 2.54, 2.54, 2.54, 2.55, 2.58, 2.6, 2.63, 2.69, 2.79]}, "next_atom_beyond_those_A": 3.18, "Voronoi_volume_A3": 12.8, "from_the_nearest_Cu_site_A": 0.11, "Bader_charge_e": -0.36}, "Cu_atom_farthest_off_a_site": {"height_A": 0.52, "neighbours_A": {"Cu": [2.22, 2.24, 2.25, 2.33, 2.35, 2.44, 2.57, 2.7, 2.72], "Pd": [2.47]}, "next_atom_beyond_those_A": 3.33, "Voronoi_volume_A3": 10.7, "from_the_nearest_Cu_site_A": 1.77}, "Pd_to_that_A": 2.47, "host_atoms_well_off_their_sites": 1, "over_the_lowest_form_eV": {"r²SCAN": 0.22}}, {"form": "G", "Pd": {"height_A": 1.29, "neighbours_A": {"Cu": [2.45, 2.47, 2.47, 2.52, 2.54, 2.55, 2.62, 2.64, 2.64, 2.87, 2.89]}, "next_atom_beyond_those_A": 3.38, "Voronoi_volume_A3": 13.1, "from_the_nearest_Cu_site_A": 1.42, "Bader_charge_e": -0.38}, "host_atoms_well_off_their_sites": 3, "over_the_lowest_form_eV": {"r²SCAN": 0.39}}], "lowest_form_over_the_lowest_state_of_Pd_here_eV": {"r²SCAN": 0.91, "PBEsol": 0.94, "RPBE": 0.82}, "main_hops": [{"hop": 1, "between_forms": ["F", "G"], "atoms_that_move_A": [["Pd", 1.32], ["Cu", 1.25], ["Cu", 1.21], ["Cu", 0.92]], "Pd_at_the_top": {"height_A": 1.14, "neighbours_A": {"Cu": [2.4, 2.45, 2.47, 2.51, 2.54, 2.54, 2.58, 2.77, 2.79, 2.85, 3.01]}, "next_atom_beyond_those_A": 3.25, "Voronoi_volume_A3": 13.2, "Bader_charge_e": -0.36}, "top_over_its_two_ends_eV": {"r²SCAN": [0.31, 0.13]}, "top_over_the_lowest_form_eV": {"r²SCAN": 0.52}}, {"hop": 2, "between_forms": ["F", "one that isn't listed"], "atoms_that_move_A": [["Cu", 1.54], ["Cu", 1.09], ["Cu", 1.09], ["Pd", 0.92]], "Pd_at_the_top": {"height_A": 0.31, "neighbours_A": {"Cu": [2.43, 2.46, 2.48, 2.49, 2.55, 2.58, 2.73, 2.73, 2.8, 2.82, 2.91]}, "next_atom_beyond_those_A": 3.16, "Voronoi_volume_A3": 13.1, "Bader_charge_e": -0.35}, "top": "Its higher end, as no barrier was found between the two.", "top_over_the_lowest_form_eV": {"r²SCAN": 0.53}}, {"hop": 3, "between_forms": ["one that isn't listed", "B"], "atoms_that_move_A": [["Cu", 1.09], ["Cu", 1.09], ["Cu", 1.06]], "Cu_at_the_top": {"height_A": 0.07, "neighbours_A": {"Cu": [2.3, 2.32, 2.34, 2.35, 2.42, 2.47, 2.67, 2.69]}, "next_atom_beyond_those_A": 3.08, "Voronoi_volume_A3": 12.3, "Bader_charge_e": 0.03}, "top": "Its higher end, as no barrier was found between the two.", "top_over_the_lowest_form_eV": {"r²SCAN": 0.53}}, {"hop": 4, "between_forms": ["E", "D"], "atoms_that_move_A": [["Cu", 2.41], ["Pd", 2.12], ["Cu", 2.06], ["Cu", 1.94]], "Pd_at_the_top": {"height_A": 0.3, "neighbours_A": {"Cu": [2.37, 2.42, 2.54, 2.54, 2.56, 2.59, 2.62, 2.63, 2.74, 2.82]}, "next_atom_beyond_those_A": 3.15, "Voronoi_volume_A3": 13.1, "Bader_charge_e": -0.37}, "top_over_its_two_ends_eV": {"r²SCAN": [0.69, 0.78]}, "top_over_the_lowest_form_eV": {"r²SCAN": 0.9}}], "lowest_route_along_[1-10]": {"hops_in_a_repeat": 8, "repeat_A": {"[1-10]": 2.53, "[11-4]": 0.0}, "highest_hop": 2, "migration_barrier_eV": {"r²SCAN": 0.53, "PBEsol": 0.52, "RPBE": 0.45}}, "lowest_route_along_[11-4]": {"hops_in_a_repeat": 12, "repeat_A": {"[1-10]": 2.53, "[11-4]": 7.58}, "highest_hop": 4, "migration_barrier_eV": {"r²SCAN": 0.9, "PBEsol": 0.92, "RPBE": 0.77}}}], "result": {"in the perfect crystal": {"carried_in_r²SCAN_by": "Pd in place of Cu, with one Cu vacancy", "activation_energy_eV": {"r²SCAN": 2.07, "PBEsol": 2.2, "RPBE": 1.82}}, "along [1-10]": {"carried_in_r²SCAN_by": "Pd in place of Cu, with one Cu vacancy", "activation_energy_eV": {"r²SCAN": 1.12, "PBEsol": 1.17, "RPBE": 0.94}}, "along [11-4]": {"carried_in_r²SCAN_by": "Pd in place of Cu, with one Cu vacancy", "activation_energy_eV": {"r²SCAN": 1.13, "PBEsol": 1.17, "RPBE": 0.94}}, "segregation_energy_eV_negative_if_bound": {"r²SCAN": -0.11, "PBEsol": -0.09, "RPBE": -0.07}, "easiest_top_over_the_lowest_state_in_the_perfect_crystal_eV": {"r²SCAN": 1.01, "PBEsol": 1.08, "RPBE": 0.87}, "easiest_direction_less_the_perfect_crystal_eV": {"r²SCAN": -0.95, "PBEsol": -1.03, "RPBE": -0.88}, "agreement": "The methods agree on the sign. In r²SCAN, PBEsol and RPBE the activation energy is lower along the boundary. They span 0.15 eV, or 15% of the largest.", "with_the_segregation_energy_counted": {"about": "That difference plus the segregation energy is the change in the activation energy of the flux of Pd, while it's dilute and in equilibrium with the perfect crystal. A strongly bound one soon fills its sites, and then gains less.", "easiest_direction_less_the_perfect_crystal_eV": {"r²SCAN": -1.05, "PBEsol": -1.13, "RPBE": -0.95}, "agreement": "The methods agree on the sign. In r²SCAN, PBEsol and RPBE that flux has a lower activation energy along the boundary. They span 0.18 eV, or 16% of the largest."}, "log10_rates": {"about": "The common logarithm of (kT/h) exp(−E/kT), per second, with that activation energy as E. The prefactor is assumed, and entropies and correlation are left out, so it may be off by a few powers of ten.", "at_100_C": {"easiest direction": {"r²SCAN": -2.2, "PBEsol": -2.9, "RPBE": 0.2, "spread": 3.1}, "perfect crystal": {"r²SCAN": -15.1, "PBEsol": -16.8, "RPBE": -11.7, "spread": 5.1}}, "at_400_C": {"easiest direction": {"r²SCAN": 4.8, "PBEsol": 4.4, "RPBE": 6.1, "spread": 1.7}, "perfect crystal": {"r²SCAN": -2.4, "PBEsol": -3.3, "RPBE": -0.5, "spread": 2.8}}}}, "structures": {"of": "Pd in place of Cu, with one Cu vacancy, at the boundary, relaxed in r²SCAN", "cell_A": [[5.0567, 7.5851, 0.0], [-5.0567, 7.5851, 0.0], [0.0, 0.0, 24.3459]], "boundary_at_z_A": 12.17, "symbols": "Cu Cu Cu Cu Cu Cu Cu Cu Cu Cu Cu Cu Cu Cu Cu Cu Cu Cu Cu Cu Cu Cu Cu Cu Cu Cu Cu Cu Cu Cu Cu Cu Cu Cu Cu Cu Cu Cu Cu Cu Cu Cu Cu Cu Cu Cu Cu Cu Cu Cu Cu Cu Cu Cu Cu Cu Cu Cu Cu Cu Cu Cu Cu Cu Cu Cu Cu Cu Cu Cu Cu Cu Cu Cu Cu Cu Cu Cu Cu Cu Cu Cu Cu Cu Cu Cu Cu Cu Cu Cu Cu Cu Cu Cu Cu Cu Cu Cu Cu Cu Cu Cu Cu Cu Cu Cu Cu Cu Cu Cu Cu Cu Cu Cu Cu Cu Cu Cu Cu Cu Cu Cu Cu Cu Cu Cu Cu Cu Cu Cu Cu Cu Cu Cu Cu Cu Cu Cu Cu Cu Cu Cu Cu Cu Cu Cu Cu Cu Cu Cu Cu Cu Cu Cu Cu Cu Cu Cu Pd", "lowest_form_A": [[-2.53, 8.45, 0.55], [-1.26, 10.5, 1.05], [-2.53, 12.67, 1.56], [-1.26, 8.88, 22.79], [-2.53, 14.29, 23.3], [-1.26, 12.24, 23.8], [0.0, 0.87, 0.55], [1.26, 2.92, 1.05], [0.0, 5.09, 1.56], [1.26, 1.3, 22.79], [0.0, 6.71, 23.3], [1.26, 4.66, 23.8], [0.0, 8.45, 0.55], [1.26, 10.5, 1.05], [0.0, 12.67, 1.56], [1.26, 8.88, 22.79], [0.0, 14.29, 23.3], [1.26, 12.24, 23.8], [2.53, 8.45, 0.55], [3.79, 10.5, 1.05], [2.53, 12.67, 1.56], [3.79, 8.88, 22.79], [2.53, 14.29, 23.3], [3.79, 12.24, 23.8], [-1.26, 14.73, 2.22], [-2.52, 9.27, 2.87], [-1.26, 11.41, 3.4], [-2.53, 13.5, 4.0], [-1.26, 8.02, 4.65], [-2.52, 10.15, 5.22], [-1.26, 12.25, 5.8], [-2.52, 14.36, 6.41], [-1.26, 8.89, 7.04], [-2.52, 11.0, 7.6], [-1.26, 13.11, 8.19], [-2.52, 15.21, 8.8], [-1.25, 9.78, 9.44], [-2.5, 11.87, 9.99], [-1.25, 13.96, 10.57], [-2.48, 8.55, 11.24], [-2.49, 14.18, 12.7], [-2.52, 9.97, 13.66], [-1.25, 7.96, 14.37], [-2.5, 13.44, 15.01], [-1.26, 11.31, 15.42], [-2.52, 9.22, 16.12], [-1.26, 14.72, 16.77], [-2.52, 12.59, 17.33], [-1.26, 10.49, 17.89], [-2.53, 8.41, 18.56], [-1.26, 13.88, 19.14], [-2.52, 11.76, 19.7], [-1.26, 9.68, 20.34], [-2.53, 7.59, 20.95], [-1.26, 13.04, 21.48], [-2.53, 10.93, 22.12], [1.26, 7.15, 2.23], [0.0, 1.69, 2.86], [1.27, 3.83, 3.4], [0.0, 5.92, 4.01], [1.27, 0.43, 4.63], [0.0, 2.57, 5.2], [1.27, 4.67, 5.8], [0.0, 6.78, 6.42], [1.27, 1.3, 7.0], [0.0, 3.42, 7.58], [1.27, 5.53, 8.2], [0.01, 7.64, 8.83], [1.28, 2.15, 9.36], [0.01, 4.29, 9.96], [1.27, 6.36, 10.6], [0.03, 0.91, 11.23], [1.31, 2.99, 11.62], [0.02, 6.66, 12.7], [1.29, 4.62, 13.28], [0.01, 2.45, 13.7], [1.25, 0.38, 14.35], [0.02, 5.87, 15.04], [1.28, 3.72, 15.55], [0.0, 1.64, 16.14], [1.27, 7.14, 16.78], [0.01, 5.01, 17.36], [1.27, 2.9, 17.93], [0.0, 0.82, 18.56], [1.27, 6.3, 19.14], [0.0, 4.18, 19.72], [1.26, 2.09, 20.35], [0.0, 0.0, 20.95], [1.27, 5.46, 21.48], [0.0, 3.34, 22.12], [1.27, 14.73, 2.23], [0.0, 9.27, 2.87], [1.26, 11.41, 3.4], [0.0, 13.5, 4.0], [1.27, 8.02, 4.63], [0.0, 10.15, 5.22], [1.27, 12.26, 5.8], [0.01, 14.36, 6.41], [1.27, 8.88, 7.0], [0.0, 11.0, 7.6], [1.27, 13.11, 8.2], [0.01, 15.21, 8.8], [1.27, 9.74, 9.36], [-0.0, 11.87, 9.99], [1.28, 13.94, 10.6], [-0.02, 8.55, 11.24], [1.25, 10.57, 11.62], [-0.02, 14.18, 12.7], [1.26, 12.21, 13.28], [0.01, 9.98, 13.66], [1.3, 7.96, 14.35], [-0.02, 13.43, 15.01], [1.26, 11.3, 15.55], [0.01, 9.22, 16.12], [1.26, 14.72, 16.78], [-0.0, 12.59, 17.33], [1.27, 10.49, 17.93], [0.0, 8.41, 18.56], [1.26, 13.89, 19.14], [0.0, 11.76, 19.7], [1.27, 9.68, 20.35], [0.0, 7.59, 20.95], [1.26, 13.04, 21.48], [-0.0, 10.93, 22.12], [3.79, 14.74, 2.23], [2.53, 9.27, 2.86], [3.8, 11.42, 3.4], [2.53, 13.51, 4.01], [3.8, 8.02, 4.63], [2.53, 10.15, 5.2], [3.8, 12.26, 5.8], [2.53, 14.36, 6.42], [3.8, 8.88, 6.99], [2.54, 11.0, 7.58], [3.8, 13.12, 8.2], [2.54, 15.23, 8.83], [3.8, 9.72, 9.35], [2.54, 11.87, 9.96], [3.8, 13.95, 10.61], [2.52, 8.49, 11.23], [3.81, 10.55, 11.62], [2.53, 14.25, 12.7], [3.8, 12.23, 13.26], [2.54, 10.04, 13.7], [3.8, 7.98, 14.35], [2.53, 13.45, 15.04], [3.8, 11.31, 15.56], [2.54, 9.22, 16.14], [3.8, 14.72, 16.79], [2.53, 12.6, 17.36], [3.8, 10.49, 17.94], [2.53, 8.4, 18.56], [3.8, 13.89, 19.15], [2.53, 11.76, 19.72], [3.79, 9.67, 20.35], [2.53, 7.59, 20.95], [3.79, 13.04, 21.48], [2.53, 10.93, 22.13], [-1.26, 11.84, 12.35]], "top_of_the_easiest_route_A": [[-2.53, 8.45, 0.55], [-1.26, 10.5, 1.05], [-2.53, 12.67, 1.56], [-1.26, 8.88, 22.79], [-2.53, 14.29, 23.3], [-1.26, 12.24, 23.8], [0.0, 0.87, 0.55], [1.26, 2.92, 1.05], [0.0, 5.09, 1.56], [1.26, 1.3, 22.79], [0.0, 6.71, 23.3], [1.26, 4.66, 23.8], [0.0, 8.45, 0.55], [1.26, 10.5, 1.05], [0.0, 12.67, 1.56], [1.26, 8.88, 22.79], [0.0, 14.29, 23.3], [1.26, 12.24, 23.8], [2.53, 8.45, 0.55], [3.79, 10.5, 1.05], [2.53, 12.67, 1.56], [3.79, 8.88, 22.79], [2.53, 14.29, 23.3], [3.79, 12.24, 23.8], [-1.26, 14.72, 2.22], [-2.52, 9.25, 2.86], [-1.26, 11.38, 3.38], [-2.52, 13.47, 3.98], [-1.26, 7.98, 4.64], [-2.52, 10.09, 5.19], [-1.26, 12.2, 5.75], [-2.52, 14.29, 6.38], [-1.26, 8.81, 7.04], [-2.53, 10.94, 7.53], [-1.25, 13.03, 8.14], [-2.53, 15.09, 8.77], [-1.25, 9.73, 9.36], [-2.57, 11.79, 9.85], [-1.25, 13.78, 10.62], [-1.25, 11.04, 11.64], [-2.51, 14.3, 12.73], [-1.26, 12.34, 13.46], [-2.49, 10.12, 13.73], [-1.26, 8.03, 14.34], [-2.56, 13.55, 15.07], [-1.26, 11.38, 15.65], [-2.52, 9.28, 16.15], [-1.26, 14.8, 16.8], [-2.53, 12.66, 17.38], [-1.26, 10.54, 17.97], [-2.52, 8.45, 18.56], [-1.26, 13.94, 19.16], [-2.53, 11.8, 19.73], [-1.26, 9.7, 20.36], [-2.52, 7.61, 20.96], [-1.26, 13.06, 21.49], [-2.53, 10.94, 22.13], [1.26, 7.14, 2.22], [0.0, 1.67, 2.86], [1.27, 3.8, 3.39], [0.0, 5.89, 4.0], [1.27, 0.39, 4.62], [0.01, 2.52, 5.2], [1.26, 4.62, 5.77], [-0.0, 6.72, 6.43], [1.28, 1.21, 6.99], [0.01, 3.35, 7.57], [1.24, 5.46, 8.17], [-0.02, 7.56, 8.92], [1.28, 2.05, 9.29], [0.02, 4.13, 10.01], [1.28, 6.22, 10.61], [0.05, 0.79, 11.08], [1.42, 2.72, 11.6], [1.28, 4.65, 13.08], [0.02, 2.54, 13.71], [1.27, 0.48, 14.37], [0.01, 5.92, 14.96], [1.28, 3.8, 15.51], [0.01, 1.72, 16.14], [1.25, 7.21, 16.78], [0.0, 5.06, 17.32], [1.27, 2.96, 17.93], [0.0, 0.88, 18.56], [1.26, 6.35, 19.15], [0.0, 4.22, 19.7], [1.27, 2.12, 20.35], [0.0, 0.03, 20.96], [1.26, 5.47, 21.48], [0.0, 3.35, 22.12], [1.27, 14.72, 2.22], [0.0, 9.25, 2.86], [1.27, 11.38, 3.39], [0.0, 13.47, 3.98], [1.27, 7.97, 4.62], [0.0, 10.09, 5.19], [1.27, 12.21, 5.77], [0.01, 14.29, 6.38], [1.27, 8.8, 6.98], [0.01, 10.94, 7.52], [1.31, 13.05, 8.17], [0.02, 15.09, 8.77], [1.27, 9.63, 9.29], [0.06, 11.79, 9.85], [1.27, 13.8, 10.61], [0.08, 6.78, 12.65], [1.14, 10.3, 11.6], [-0.01, 14.3, 12.73], [1.25, 12.22, 13.08], [-0.03, 10.11, 13.73], [1.27, 8.07, 14.37], [0.04, 13.55, 15.07], [1.25, 11.39, 15.51], [-0.01, 9.28, 16.15], [1.28, 14.79, 16.79], [0.01, 12.66, 17.38], [1.26, 10.55, 17.93], [-0.0, 8.45, 18.56], [1.27, 13.93, 19.15], [0.0, 11.8, 19.73], [1.26, 9.7, 20.35], [-0.0, 7.61, 20.96], [1.27, 13.06, 21.48], [0.0, 10.94, 22.13], [3.79, 14.72, 2.23], [2.53, 9.25, 2.86], [3.8, 11.39, 3.4], [2.53, 13.48, 4.0], [3.8, 7.98, 4.62], [2.53, 10.1, 5.2], [3.8, 12.21, 5.8], [2.55, 14.3, 6.43], [3.8, 8.8, 6.98], [2.54, 10.94, 7.57], [3.8, 13.03, 8.25], [2.57, 15.14, 8.92], [3.8, 9.63, 9.31], [2.53, 11.71, 10.01], [3.8, 13.73, 10.67], [2.51, 8.38, 11.07], [3.8, 10.38, 11.64], [2.45, 14.35, 12.65], [3.8, 12.3, 13.09], [2.52, 10.12, 13.71], [3.8, 8.07, 14.38], [2.53, 13.5, 14.96], [3.8, 11.39, 15.5], [2.53, 9.3, 16.15], [3.79, 14.77, 16.75], [2.53, 12.65, 17.32], [3.79, 10.55, 17.92], [2.52, 8.46, 18.56], [3.79, 13.92, 19.13], [2.53, 11.8, 19.7], [3.79, 9.71, 20.34], [2.53, 7.62, 20.96], [3.79, 13.06, 21.48], [2.53, 10.94, 22.12], [-1.28, 8.6, 11.62]]}, "notes_on_the_results": {"doubts": ["For Pd as an interstitial, or on a site beside an interstitial Cu atom, at the boundary: its highest hop along [11-4] moves 4 atoms at once, by 8.5 Å in all, in a cell only 9.1 Å wide, so its barrier may depend on that width."]}, "run_times": ["search for forms and paths on the learned potential PET-MAD, 17 runs (107 to 161 atoms): 2 to 4,101 s each on 8 vCPUs (AMD EPYC, Intel Xeon).", "search for forms and paths on the learned potential PET-MAD, 2 runs (159 to 161 atoms): 1,184 to 2,669 s each on 16 vCPUs (AMD EPYC).", "force constants on the learned potential PET-MAD, from which DFT's optimiser starts, 20 runs (159 to 161 atoms): 46 to 243 s each on 8 vCPUs (AMD EPYC, Intel Xeon).", "r²SCAN relaxations of forms, paths and saddles in the DFT code, 22 runs (159 to 161 atoms): 10 to 156 s each on one H100.", "r²SCAN single point, with a search for lower electronic states, in the DFT code, 27 runs (107 to 161 atoms): 32 to 82 s each on one H100.", "PBEsol stresses of the perfect crystal, for its lattice, in the DFT code (1 atoms): 4 s on 16 vCPUs (AMD EPYC).", "PBEsol single point, with a search for lower electronic states, in the DFT code, 10 runs (159 to 161 atoms): 25 to 37 s each on one H100.", "RPBE stresses of the perfect crystal, for its lattice, in the DFT code (1 atoms): 5 s on 16 vCPUs (AMD EPYC).", "RPBE single point, with a search for lower electronic states, in the DFT code, 10 runs (159 to 161 atoms): 27 to 37 s each on one H100.", "r²SCAN single point, with a search for lower electronic states, in the DFT code, 2 runs (108 to 160 atoms): 371 to 700 s each on 16 vCPUs (AMD EPYC).", "PBEsol single point, with a search for lower electronic states, in the DFT code (160 atoms): 460 s on 16 vCPUs (AMD EPYC).", "RPBE single point, with a search for lower electronic states, in the DFT code (160 atoms): 468 s on 16 vCPUs (AMD EPYC).", "r²SCAN relaxations of forms, paths and saddles in the DFT code, 8 runs (107 to 108 atoms): 165 to 440 s each on 8 vCPUs (AMD EPYC, AMD EPYC 9755).", "PBEsol single point, with a search for lower electronic states, in the DFT code, 5 runs (107 to 108 atoms): 311 to 649 s each on 8 vCPUs (AMD EPYC, AMD EPYC 9755).", "RPBE single point, with a search for lower electronic states, in the DFT code, 5 runs (107 to 108 atoms): 339 to 712 s each on 8 vCPUs (AMD EPYC, AMD EPYC 9755)."]}